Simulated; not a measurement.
{"material": "amorphous SiO₂/largely crystalline HfO₂ with an oxide layer of 75% Dy and 25% Na", "family": "dipole layers between amorphous silica and largely crystalline hafnia", "design": {"dopant": "Na", "codopant": "Dy", "share": 75}, "added_cations_1e14_per_cm2": {"Dy": 5.44, "Na": 1.81}, "method": "Learned potentials made this structure. NEP89 quenched the two films, and PET-MAD relaxed them, and then, with every mass set to 25 u, melted the middle of the stack at 5000 K, held it at 3200 K for 4.5 ps, cooled it to 1400 K in 9 ps and then to 100 K, and relaxed it. r²SCAN in our DFT code at 500 eV (PAW, Γ point, dipole correction) then relaxed it for up to 12 steps, towards 0.12 eV/Å. Atoms tagged 0 stayed where the potentials put them, and those tagged 2 moved as one body. The undoped stacks' and crystalline oxides' values were calculated beforehand in our DFT code, with the same PAW files. A threshold shift is the vacuum step of a blank, which is the same stack with a layer of HfO₂, less this stack's. The learned potential is poor for open 4f shells, so it melted Y in place of Dy, and only the DFT relaxation tells the two apart. There Dy is trivalent, with its 4f electrons held in the core, so their levels are left out of the gap.", "check_against_measurements": "This method missed its check: for six elements, differences between mean shifts were 0.32 V off, where 0.25 was allowed and predicting no change gives 0.44. That supports a large change's direction, and not its size. The other quantities are unchecked. Measured with Dy alone, in other stacks: about −0.25 V from a 1 nm cap, of which an unknown share reached the interface (Van Elshocht et al., Journal of Vacuum Science and Technology B 27, 209, 2009). No measured shift was compared for Na.", "limits": "There is no silicon channel, gate metal or fixed charge, and the layer was put at the interface by hand. The potentials have no explicit long-range electrostatics. PET-MAD's energies favour large dipoles more than r²SCAN's do, so it probably exaggerates differences between layers. The slab's free faces can set its gap. The melt's height is fixed by an assumed volume for each oxide, which the added thickness mostly repeats.", "note": "This is one small glass. Its step scatters from glass to glass by 0.6 to 1.2 V, depending on the layer, so only the mean of many is a prediction. A state's shares are as our DFT code divides it among the atoms, and another division would give other shares.", "caution": "Some of these results are doubtful; see the notes after them.", "zero_of_the_shifts": "The blank only adds HfO₂ to HfO₂, which should shift nothing, yet its vacuum step lies 0.26 ± 0.05 V from that of the stack with no layer, for an unknown cause. So the zero of these shifts is unsure by about that much, and those from the blank were mostly more negative than the measured ones.", "threshold_shift_of_all_cells_V": {"mean": -0.84, "standard_error": 0.089, "cells": 127, "mean_from_the_stack_with_no_layer": -0.579}, "r2SCAN": {"vacuum_step_hafnia_less_silica_eV": -0.418, "slab_gap_eV": 4.224, "highest_filled_state_shares": {"O": 0.95, "Si": 0.01, "Hf": 0.02, "Na": 0.0, "Dy": 0.02}, "lowest_empty_state_shares": {"O": 0.43, "Si": 0.01, "Hf": 0.53, "Na": 0.01, "Dy": 0.01}, "threshold_shift_V": -1.478, "largest_force_left_eV_per_angstrom": 0.597, "dopants": {"Dy": {"effective_coordination_number": 5.9, "oxygen_bond_angstrom": 2.274, "share_of_its_oxygens_on_Si": 0.54, "share_of_its_oxygens_on_Hf": 0.64}, "Na": {"effective_coordination_number": 3.39, "oxygen_bond_angstrom": 2.418, "share_of_its_oxygens_on_Si": 1.0, "share_of_its_oxygens_on_Hf": 0.0}}, "Si_O_Si_bridges": 39, "oxygens_on_one_Si": 18, "O_O_bonds": 0}, "structure_from_the_learned_potentials": {"cell_angstrom": [10.5, 10.5, 29.0], "elements": "O O O O Si Si O Si Si Si Si O O Si O O O O Si O O O Si O O O Si Si O Si Si Si Si O O O O Si O O O Si O Si O O O O Si O O O O O O Si Si O Si O O O O O Si O O O O Si O O Hf O O O O O O O O O O O O O O Hf O Hf O Hf O O Hf O O O O O Hf Hf O Hf O O O O O Hf O Hf Hf Hf O Hf O Hf O Hf O O O O O O Hf Hf Hf O Hf O O O Hf Hf Hf O O O O Hf Hf O Na Dy O O O Dy Dy Dy Dy O O O Na Dy O O O O", "tags": "111001101011111101001001001001000101011101111011100000110100111010100101112111121122211222112212121121212222222112221212121211122212112121121112111111111111111111", "positions_angstrom": [[4.466, 10.229, 10.828], [3.834, 5.875, 15.201], [5.528, 1.204, 17.488], [1.158, 9.436, 7.412], [10.282, 9.322, 8.219], [6.355, 4.026, 15.864], [6.378, 10.308, 12.769], [3.871, 9.848, 6.727], [0.444, 8.029, 13.725], [7.702, 5.45, 6.678], [3.681, 0.311, 9.59], [4.002, 4.824, 11.888], [1.077, 5.375, 11.415], [9.312, 9.945, 15.562], [2.69, 1.064, 12.476], [2.15, 0.628, 9.95], [6.388, 6.367, 6.479], [10.323, 6.533, 13.347], [8.786, 3.986, 9.071], [4.925, 8.612, 6.557], [10.308, 4.506, 9.303], [4.45, 1.598, 9.048], [5.206, 7.167, 7.24], [9.705, 8.712, 14.527], [5.641, 7.363, 8.805], [8.546, 9.056, 5.639], [5.208, 4.679, 10.884], [4.771, 2.083, 7.535], [7.656, 3.997, 5.944], [1.231, 4.424, 10.062], [1.164, 9.407, 5.801], [3.706, 4.853, 8.135], [9.131, 0.048, 6.042], [4.804, 4.777, 9.298], [3.899, 6.18, 7.199], [8.297, 3.434, 10.475], [9.299, 10.493, 7.671], [7.276, 2.458, 11.298], [6.631, 8.639, 10.759], [5.871, 3.226, 11.084], [9.624, 7.906, 7.758], [0.548, 5.093, 12.995], [3.124, 10.156, 16.133], [10.257, 9.809, 11.352], [4.063, 7.523, 10.915], [0.422, 7.996, 5.392], [1.596, 2.987, 10.71], [6.211, 6.02, 11.065], [5.595, 7.429, 10.419], [3.931, 3.467, 7.303], [6.352, 2.299, 7.403], [4.395, 0.877, 6.492], [0.125, 0.099, 5.335], [2.744, 9.601, 5.542], [0.188, 0.858, 11.54], [1.688, 1.454, 11.278], [9.46, 7.758, 6.122], [10.341, 9.9, 16.772], [7.792, 2.586, 6.749], [8.871, 6.288, 5.902], [5.358, 3.019, 15.12], [8.722, 9.628, 11.75], [10.128, 3.927, 13.53], [8.246, 1.367, 5.759], [7.184, 10.023, 11.395], [8.867, 2.793, 7.96], [0.647, 8.814, 12.276], [2.251, 5.004, 8.834], [7.91, 5.144, 8.284], [2.601, 4.801, 15.322], [3.472, 9.816, 8.314], [0.026, 9.293, 9.803], [1.715, 2.993, 18.446], [3.155, 7.86, 17.799], [1.421, 9.732, 23.662], [5.623, 6.249, 19.38], [3.117, 6.294, 19.963], [8.33, 4.383, 18.059], [8.7, 6.258, 19.985], [6.663, 6.234, 23.665], [5.629, 9.813, 19.432], [2.711, 3.188, 15.691], [1.735, 7.982, 21.845], [9.478, 9.737, 23.612], [9.475, 6.241, 23.62], [7.631, 2.373, 12.841], [8.268, 2.704, 20.016], [5.516, 0.984, 23.234], [4.266, 4.492, 21.652], [8.108, 6.238, 22.143], [5.687, 8.185, 17.411], [4.475, 8.046, 19.388], [4.265, 0.984, 21.647], [6.991, 4.486, 21.849], [7.086, 9.695, 17.958], [6.99, 0.986, 21.849], [1.461, 5.412, 16.316], [4.221, 6.244, 23.61], [0.597, 7.58, 18.419], [0.772, 4.846, 18.939], [5.52, 4.486, 23.237], [4.361, 0.999, 19.472], [6.99, 7.986, 21.852], [4.533, 4.512, 19.542], [1.739, 0.984, 21.845], [9.518, 0.986, 21.659], [9.477, 2.736, 23.614], [6.664, 9.736, 23.665], [1.736, 4.488, 21.84], [2.853, 9.734, 22.129], [4.222, 9.737, 23.602], [9.622, 0.98, 19.552], [1.976, 6.194, 18.11], [0.273, 0.984, 23.24], [9.517, 4.488, 21.66], [5.515, 7.985, 23.238], [8.187, 0.981, 18.075], [0.274, 4.485, 23.241], [8.278, 8.082, 18.023], [0.271, 7.983, 23.243], [0.313, 9.928, 19.559], [1.42, 6.231, 23.663], [8.282, 9.766, 19.986], [1.42, 2.738, 23.656], [0.277, 2.31, 17.282], [3.118, 2.762, 20.066], [7.107, 2.681, 18.237], [2.856, 6.236, 22.132], [8.106, 9.736, 22.141], [4.223, 2.737, 23.601], [9.524, 4.375, 19.629], [6.664, 2.736, 23.661], [4.802, 0.666, 14.521], [0.333, 2.574, 19.879], [8.108, 2.736, 22.14], [9.59, 8.159, 19.55], [2.855, 2.737, 22.127], [5.621, 2.736, 19.636], [7.659, 2.936, 16.024], [9.518, 7.983, 21.659], [3.207, 4.447, 18.089], [4.289, 10.26, 12.831], [3.955, 1.561, 16.095], [4.265, 7.984, 21.649], [2.41, 7.887, 9.392], [7.076, 6.267, 17.705], [1.984, 4.964, 13.773], [7.232, 0.95, 10.594], [1.894, 7.856, 14.353], [1.701, 9.69, 17.83], [4.023, 8.196, 15.727], [3.393, 6.593, 12.859], [6.96, 1.239, 14.489], [3.162, 9.729, 19.88], [2.912, 1.328, 18.016], [6.917, 5.493, 15.518], [7.99, 6.396, 13.707], [9.862, 2.831, 15.427], [9.308, 0.879, 14.767], [4.399, 8.444, 13.59], [7.68, 9.846, 15.927], [5.83, 4.2, 17.456]]}, "structure_after_r2SCAN": {"cell_angstrom": [10.5, 10.5, 29.0], "elements": "O O O O Si Si O Si Si Si Si O O Si O O O O Si O O O Si O O O Si Si O Si Si Si Si O O O O Si O O O Si O Si O O O O Si O O O O O O Si Si O Si O O O O O Si O O O O Si O O Hf O O O O O O O O O O O O O O Hf O Hf O Hf O O Hf O O O O O Hf Hf O Hf O O O O O Hf O Hf Hf Hf O Hf O Hf O Hf O O O O O O Hf Hf Hf O Hf O O O Hf Hf Hf O O O O Hf Hf O Na Dy O O O Dy Dy Dy Dy O O O Na Dy O O O O", "tags": "111001101011111101001001001001000101011101111011100000110100111010100101112111121122211222112212121121212222222112221212121211122212112121121112111111111111111111", "positions_angstrom": [[4.259, 10.199, 10.779], [3.605, 5.959, 14.91], [4.951, 1.439, 17.284], [1.158, 9.436, 7.412], [10.282, 9.322, 8.219], [5.884, 4.068, 15.445], [6.185, 10.442, 12.694], [3.871, 9.848, 6.727], [0.311, 8.323, 13.762], [7.702, 5.45, 6.678], [3.57, 0.371, 9.542], [3.846, 4.835, 11.823], [1.046, 5.734, 11.246], [9.045, 10.25, 15.608], [2.53, 1.171, 12.416], [2.068, 0.857, 9.834], [6.388, 6.367, 6.479], [10.136, 6.934, 13.164], [8.786, 3.986, 9.071], [4.925, 8.612, 6.557], [10.28, 4.552, 9.296], [4.45, 1.598, 9.048], [5.206, 7.167, 7.24], [9.781, 8.992, 14.827], [5.641, 7.363, 8.805], [8.546, 9.056, 5.639], [5.106, 4.725, 10.89], [4.771, 2.083, 7.535], [7.656, 3.997, 5.944], [1.199, 4.573, 10.053], [1.164, 9.407, 5.801], [3.706, 4.853, 8.135], [9.131, 0.048, 6.042], [4.811, 4.781, 9.286], [3.899, 6.18, 7.199], [8.241, 3.465, 10.464], [9.299, 10.493, 7.671], [7.217, 2.529, 11.322], [6.499, 8.718, 10.76], [5.814, 3.308, 11.16], [9.624, 7.906, 7.758], [0.271, 5.491, 12.751], [2.397, 10.436, 15.87], [10.146, 9.99, 11.309], [3.956, 7.496, 10.804], [0.422, 7.996, 5.392], [1.52, 3.193, 10.815], [6.111, 6.071, 11.107], [5.502, 7.472, 10.407], [3.931, 3.467, 7.303], [6.352, 2.299, 7.403], [4.395, 0.877, 6.492], [0.125, 0.099, 5.335], [2.744, 9.601, 5.542], [0.038, 1.064, 11.352], [1.574, 1.617, 11.199], [9.46, 7.758, 6.122], [9.748, 10.546, 17.042], [7.792, 2.586, 6.749], [8.871, 6.288, 5.902], [4.977, 2.937, 14.714], [8.611, 9.744, 11.698], [9.577, 4.457, 12.905], [8.246, 1.367, 5.759], [7.064, 10.108, 11.371], [8.867, 2.793, 7.96], [0.549, 9.215, 12.391], [2.251, 5.004, 8.834], [7.91, 5.144, 8.284], [2.298, 5.028, 15.164], [3.472, 9.816, 8.314], [-0.01, 9.344, 9.817], [1.228, 3.36, 17.775], [2.726, 8.182, 17.58], [0.957, 9.997, 23.386], [5.143, 6.474, 18.986], [2.657, 6.584, 19.722], [7.757, 4.717, 17.831], [8.305, 6.482, 19.788], [6.2, 6.499, 23.389], [5.128, 10.05, 19.188], [2.468, 3.45, 15.616], [1.272, 8.247, 21.569], [9.015, 10.002, 23.336], [9.011, 6.506, 23.344], [7.558, 2.453, 12.881], [7.834, 2.96, 19.748], [5.052, 1.249, 22.957], [3.802, 4.756, 21.376], [7.644, 6.502, 21.867], [5.233, 8.452, 17.104], [4.048, 8.287, 19.144], [3.802, 1.249, 21.371], [6.528, 4.751, 21.573], [6.637, 9.853, 17.788], [6.527, 1.25, 21.573], [1.196, 5.768, 16.086], [3.758, 6.509, 23.334], [0.128, 7.904, 18.091], [0.318, 5.12, 18.664], [5.056, 4.751, 22.961], [3.841, 1.324, 19.21], [6.526, 8.251, 21.575], [4.021, 4.766, 19.309], [1.275, 1.249, 21.569], [9.054, 1.251, 21.383], [9.014, 3.0, 23.338], [6.201, 10.001, 23.389], [1.272, 4.753, 21.563], [2.39, 9.998, 21.853], [3.759, 10.002, 23.326], [9.12, 1.101, 19.248], [1.531, 6.516, 17.904], [-0.191, 1.249, 22.964], [9.053, 4.753, 21.384], [5.052, 8.25, 22.961], [7.562, 1.22, 17.879], [-0.19, 4.75, 22.964], [7.764, 8.18, 17.776], [-0.193, 8.248, 22.967], [-0.171, 10.073, 19.547], [0.956, 6.496, 23.387], [7.765, 9.922, 19.682], [0.957, 3.003, 23.38], [-0.103, 3.193, 16.372], [2.635, 3.058, 19.759], [6.634, 2.976, 17.97], [2.392, 6.5, 21.856], [7.642, 10.001, 21.865], [3.759, 3.001, 23.325], [9.054, 4.621, 19.322], [6.201, 3.0, 23.385], [4.529, 0.364, 14.649], [-0.183, 2.668, 19.075], [7.644, 3.0, 21.863], [9.104, 8.333, 19.275], [2.391, 3.002, 21.851], [5.157, 3.04, 19.354], [7.204, 3.041, 15.778], [9.054, 8.248, 21.383], [2.781, 4.798, 17.815], [4.11, 10.341, 12.74], [3.491, 1.669, 15.873], [3.801, 8.249, 21.373], [2.384, 7.839, 9.284], [6.464, 6.469, 17.174], [1.582, 5.068, 13.635], [7.125, 1.044, 10.587], [1.753, 7.966, 14.306], [1.266, 9.941, 17.807], [3.58, 8.66, 15.498], [3.173, 6.623, 12.758], [6.619, 1.213, 14.497], [2.676, 10.027, 19.628], [2.376, 1.602, 17.734], [6.534, 5.466, 14.98], [7.642, 5.846, 13.002], [9.202, 3.148, 14.666], [9.003, 1.013, 14.596], [4.111, 8.528, 13.338], [7.409, 10.008, 15.792], [5.33, 4.359, 16.98]]}, "notes_on_the_results": {"known_limit": "Where our DFT code holds a lanthanide's 4f shell in the core, it uses pslibrary's PAW files with an added f projector. That projector was set by agreement with VASP, so a repeat in VASP isn't wholly independent. "}, "run_times": ["melt and quench of 2 cells with the learned potential PET-MAD, 64 runs (162 atoms): 2,286 to 7,151 s each on 4 vCPUs (AMD EPYC, Intel Xeon).", "r²SCAN relaxation in our DFT code, 127 runs (162 atoms): 120 to 1,140 s each on 16 vCPUs (AMD EPYC, Intel Xeon).", "HSE06 single point in our DFT code, 4 runs (162 atoms): 818 to 1,476 s each on 16 vCPUs (Intel Xeon)."]}